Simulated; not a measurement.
{"formula": "Ba3SbO", "space_group": "Cmcm", "property": "Bader charges", "method": {"name": "r²SCAN+rVV10, with Bader's analysis of the density", "program": "our DFT code", "known_error": "In our tests on over 100 crystals, our DFT code's and VASP's mean charges of an element differed by 0.01 e in the median, and by about 0.3 e at most, in perchlorates, where our DFT code's match a calculation with all the electrons."}, "notes": ["Sites are numbered by element in the order of the structure's list, and are given only where an element's atoms differ by 0.05 e or more.", "A Bader charge is not an oxidation state: in a salt it's usually smaller, and in an alloy it also counts how the atoms share the space.", "Our own script averages the atoms' charges, and gives any maximum of the density on a bond between two like atoms of a non-metal or metalloid to those atoms.", "Electrons between the atoms, as in an electride, count as an atom's unless the density has a maximum there.", "The values leave out spin–orbit coupling."], "structure": {"cell": {"a": 5.256, "b": 27.023, "c": 5.255}, "sites": [["Ba", "4c", 0, 0.0815, 0.25], ["Ba", "4c", 0, 0.4158, 0.25], ["Ba", "4c", 0, 0.8039, 0.25], ["Sb", "4c", 0, 0.6706, 0.25], ["O", "4c", 0, 0.8989, 0.25]], "relaxed_in": "r²SCAN+rVV10", "starting_structure": "a calculated one from the Alexandria database"}, "values": {"mean_charges_e": {"Ba": 1.11, "Sb": -1.86, "O": -1.48}, "charges_of_unlike_sites_e": {"Ba1": 1.15, "Ba2": 0.83, "Ba3": 1.36}, "mean_basin_volumes_Å3": {"Ba": 36.8, "Sb": 57.9, "O": 18.3}}, "ground_state": {"method": "r²SCAN+rVV10", "program": "our DFT code", "energy_above_hull_meV_per_atom": 52, "magnetic_order": "none"}, "notes_on_the_results": {"notes": ["The remaining notes are on the crystal's structure and ground state.", "The crystal's relaxation began in space group C2/m with 10 atoms in the primitive cell, and ended within 0.03 Å of the higher symmetry of space group Cmcm."]}, "run_times": {"this_property": ["Our DFT code, r²SCAN+rVV10 single point with Bader charges (10 atoms, 240 k-points): 17 s on 16 vCPUs (AMD EPYC)."]}}